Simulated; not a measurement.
{"formula": "Ba(N3)2", "space_group": "P2_1/m", "property": "relaxed structure and ground state", "method": {"name": "r²SCAN+rVV10", "program": "dft", "in_general": "The crystal is relaxed with density functional theory in a plane-wave PAW code, using r²SCAN+rVV10, with spin. That is r²SCAN, a meta-GGA functional, with the nonlocal rVV10 term for dispersion forces. DFT starts from a learned potential's guess (PET-MAD or PET-OMat) where that lies near the starting structure, and from the starting structure too where the guess goes far. A few collinear magnetic orders are tried wherever a moment survives, and the relaxation keeps the starting symmetry unless such an order lowers it. All this is at 0 K, for perfectly ordered crystals, without zero-point energy, spin–orbit coupling or a Hubbard U.", "caveats": ["r²SCAN makes azides too stable beside N₂. In our tests without dispersion, 11 metal azides all came out below their measured formation enthalpies (Gray and Waddington, 1956, Proc. R. Soc. Lond. A 235, 106), by 0.5 to 1.1 eV for each N₃ group. So an azide can seem stable though the real one would release energy by giving off N₂."]}, "notes": ["r²SCAN makes azides too stable beside N₂. In our tests without dispersion, 11 metal azides all came out below their measured formation enthalpies (Gray and Waddington, 1956, Proc. R. Soc. Lond. A 235, 106), by 0.5 to 1.1 eV for each N₃ group. So an azide can seem stable though the real one would release energy by giving off N₂."], "structure": {"cell": {"a": 5.418, "b": 4.35, "c": 9.554, "beta": 99.38}, "sites": [["Ba", "2e", 0.1713, 0.25, 0.2169], ["N", "2e", 0.1379, 0.25, 0.9034], ["N", "2e", 0.3519, 0.25, 0.8934], ["N", "2e", 0.5643, 0.25, 0.8862], ["N", "2e", 0.7071, 0.25, 0.3312], ["N", "2e", 0.7409, 0.25, 0.4557], ["N", "2e", 0.7743, 0.25, 0.5804]], "relaxed_in": "r²SCAN+rVV10", "starting_structure": "a measured one from the Crystallography Open Database", "before_relaxation": {"space_group": "P2_1/m", "cell": {"a": 5.448, "b": 4.399, "c": 9.613, "beta": 99.64}, "sites": [["Ba", "2e", 0.1712, 0.25, 0.2179], ["N", "2e", 0.1389, 0.25, 0.9044], ["N", "2e", 0.3509, 0.25, 0.8921], ["N", "2e", 0.562, 0.25, 0.8822], ["N", "2e", 0.7114, 0.25, 0.3358], ["N", "2e", 0.7412, 0.25, 0.4589], ["N", "2e", 0.7743, 0.25, 0.5831]]}}, "values": {"volume_Å3_per_atom": 15.87, "density_g_per_cm3": 3.31, "formation_energy_eV_per_atom": -0.292, "cohesive_energy_eV_per_atom": 4.72, "band_gap_eV": 4.22, "least_direct_gap_eV": 4.22, "magnetic_order": "none"}, "measured": ["Measured at an unlisted temperature: a = 5.448 Å, b = 4.399 Å, c = 9.613 Å and β = 99.64° (Reckeweg and Simon, Zeitschrift für Naturforschung B 58, 1097, 2003; COD 7222769). The relaxed volume is 2.2% smaller. In the measured cell, the relaxed fractional coordinates put every atom within 0.05 Å of its measured place."], "notes_on_the_results": {"notes": ["Relaxed Ba(N₃)₂: space group P2_1/m, 14 atoms in the primitive cell, 15.87 Å³ per atom, 3.31 g/cm³", "Neighbours: Ba has 9 N at 2.87 to 2.97 Å [1 more N at 3.39 Å]. N1 has 1 N at 1.18 Å and 3 Ba (2 at 2.87 and 1 at 2.97 Å). N2 and N5 have 2 N at 1.16 to 1.18 Å (179 to 180° apart). N3, N4 and N6 have 1 N at 1.16 to 1.18 Å and 2 Ba at 2.87 to 2.93 Å.", "Formation energy: −0.292 eV per atom, from bcc Ba (space group Im-3m) and N₂ molecules.", "Magnetism: no moments survive from a start with parallel spins.", "Band gap (r²SCAN+rVV10): 4.22 eV, direct, at Γ."]}, "run_times": {"this_calculation": ["r²SCAN+rVV10 single point (14 atoms, 48 k-points, spin-polarised): 40 s on 4 vCPUs (Intel Xeon).", "r²SCAN+rVV10 single point (14 atoms, 180 k-points): 5 s on 16 vCPUs (AMD EPYC).", "r²SCAN+rVV10 relaxation (14 atoms, 48 k-points, 10 steps): 28 s on 16 vCPUs (AMD EPYC).", "r²SCAN+rVV10 single point with band energies (14 atoms, 48 k-points, bands at 102 k-points): 5 s on 16 vCPUs (AMD EPYC).", "r²SCAN+rVV10 single point with band energies (14 atoms, 48 k-points, bands at 5 k-points): 12 s on 4 vCPUs (Intel Xeon).", "Together these used 14 vCPU-minutes."]}}